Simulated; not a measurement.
{"title": "Selective deposition: binding and first reactions of aniline on TiN(111), with a full layer of O in the places of the next N, and H on one O in three", "notation": "A star marks what is bound to the surface.", "series": [{"series": "Selective deposition: aniline on each surface", "what_changes": "the surface"}, {"series": "Selective deposition: each inhibitor on TiN(111), with a full layer of O in the places of the next N, and H on one O in three", "what_changes": "the inhibitor"}], "method": {"slab": "The slab was cut from the bulk crystal, with 7 atomic layers, of which 4 are Ti. The lowest 3 are held at the bulk's places. A held layer of O covers its back. For this record DFT relaxed all but the 48 held atoms of the slab's 112 (Ti₄₈N₃₆H₄O₂₄), in a periodic cell of 10.35 by 10.35 Å at 120° (0.93 nm²) that is 30 Å high.", "dft": "Plane-wave PAW DFT, with a cutoff of 540 eV (around which the plane waves fade out), a 3×3 mesh of k-points shifted from Γ by 0.5 and 0.5 of a step, Gaussian smearing of 0.2 eV and a dipole correction. Each gas is one molecule in a box, at the same cutoff. Structures were converged on r²SCAN+rVV10's own forces, to 0.03 eV/Å unless a doubt says otherwise, by our optimiser, in which a learned potential only chooses the next point. Each energy is then a single point with a search for lower electronic states, magnetic ones included. The values in optB88-vdW, rev-vdW-DF2 and RPBE are such single points on r²SCAN+rVV10's structures, and not those methods' own minima or saddles. RPBE has no dispersion term, so can put a state that dispersion binds, as it does a large adsorbed molecule, far too high.", "search_for_poses": "Poses of the whole molecule were proposed by the learned potential PET-MAD-S 1.6.0 and another learned potential, from 240 starts and by brief heating. DFT relaxed 6 of the lowest. The bound state is the lowest that stayed whole, of those and of the reactions' own starts, and a lower one may exist.", "search_for_reactions": "The sorts of reaction were chosen by rule, from the molecule's groups and the face's sites. Each was searched with the potential PET-MAD (PET-MAD-S 1.6, learned from r²SCAN without spin), with D3(BJ) added, from many docked starts at a few sites of each kind and from the lowest poses, by climbing from half-made bonds and by driving them. DFT followed the likeliest paths of the likeliest sorts, going by their tops and by how firmly their products are held. A product is its own path's, and a lower one may lie at another site. A saddle has a negative curvature in DFT, and was followed down on both sides. No barrier was searched for between the gas, the bound state and a path's own start. A lower path, or another reaction altogether, may exist.", "warnings": "The optimiser's points go through the program's interface for dynamics, which can warn of a trajectory's energy whenever the search jumps to an unrelated structure. A real change of electronic state at a given structure shows against its single point, and is then listed as a doubt.", "states": "All of these are r²SCAN+rVV10's, unless a key names another method. An atom's number is its place in the cell, and a bonded neighbour is any atom within about 1.3 times the sum of the covalent radii, which at a saddle can be a mere contact. Energies count from the surface before the step, with any arriving gas far away. An imaginary wavenumber is from DFT's curvature along a direction that the optimiser's model gave, so its size is a lower limit. Where a molecule has no bound empty level, its LUMO is a state of its box. The dipole is the whole cell's, and is positive where its positive end is on top. Lists of vibrations hold the other atoms still, and so can give a smaller imaginary one. Positions are those of the molecule and the atoms that hold it, with the vacuum along +z."}, "known_errors": ["This method's transition states missed our check against measurements: r²SCAN+rVV10 put 18 of 19, mostly of small molecules on silicon and metals, lower against the gas than experiments do, and was off by 0.38 eV on average (76% of their mean size, or 3.7 decades in a rate at 250 °C), and rev-vdW-DF2 by 0.30 eV (59%). A second check judged r²SCAN+rVV10's mean errors by pass marks that we fixed beforehand. Its measurements are mostly of small molecules, and its desorptions mostly of weakly bound ones, near 200 K. The 55 free-energy barriers to desorption from metals were 22% off, mostly too high, which passes, but is no better than guessing one value for all (rev-vdW-DF2 was 30% off, mostly too low, and misses). Without Au and Ag r²SCAN+rVV10's error is 32%, which would miss. The 31 on bare oxides and graphite were 18% off, which passes (rev-vdW-DF2 was 29% off, and misses). The 20 prefactors of desorption were 1.5 decades off, mostly too high, which only just passes, but is no better than guessing one value for all. The 16 free-energy barriers to a first reaction on metals were 26% off, mostly too low, which misses (rev-vdW-DF2 was 26% off, mostly too low, and misses). The 14 free-energy barriers to a layer's decomposition on metals were 51% off, mostly too high, which misses, and is no better than guessing one value for all (rev-vdW-DF2 was 50% off, and misses). The worst was four times too high, in a perfect layer that left its fragments no free site, and 3 more layers gave no value. The 10 chances that a precursor reacts at a collision were 4.2 decades off, too high in 8, which misses, and is no better than guessing one value for all (rev-vdW-DF2 was 4.0 decades off, too high in 8, and misses). About half of those references are our estimates from the dose that saturates a face, whereas the calculation is for its best site. The 12 chances that H₂ or CH₄ reacts at a collision with a metal were 1.6 decades off, too high in 12, which passes (rev-vdW-DF2 was 1.0 decades off, too high in 10, and passes). The 43 full layers' densities were 27% off, which misses. On metals the outcome was right for 42 of 43 molecules that react on heating, and 18 of 27 that leave whole, which misses. Another 5 of its slowest cases hadn't ended. No rate was checked for a precursor of Mo, Ru or Hf, on a native oxide, or for any precursor on a layer.", "In r²SCAN+rVV10, 39 bound states moved by 0.02 eV on average (1% of the binding), and by 0.2 eV at most. The tops of 34 fastest reactions moved by 0.11 eV (11% of the barrier): four were lower by 0.1 to 0.5 eV, and three were higher, the worst by 0.8 and 1.2 eV. Once a slower reaction's top fell by 0.5 eV, which made it the fastest. Both searches share their potentials and their rules for sites, so they can miss the same path.", "Outside the rates, energies are electronic ones, extrapolated to no smearing, with no zero-point, thermal or entropy terms and no spin–orbit coupling. They hold for this slab and coverage, and the slab's size wasn't varied for this case.", "The face is one ideal slab, without steps, defects or impurities other than any that its description names, and it carries one such molecule in each cell.", "These are calculated steps on ideal slabs, and no forecast of whether or where a film grows, even where the methods agree. A rule that we built on such steps called 22 of 50 published cases of selective deposition rightly (44%), where always saying “no selectivity” gets 25.", "Our oxidised TiN ends in a closed, ordered layer, in which each O is bonded to three Ti, with no terminal OH or open Ti. In r²SCAN+rVV10 at 250 °C, eight inhibitors reacted 3 to 26 decades more slowly on it than on our amorphous TiO₂, so a real, disordered oxide on TiN may be far more reactive."], "doubts": ["The full, ordered layer is an idealised ending."], "binding": {"value": {"quantity": "adsorption energy, which is negative where it binds. With its sign turned it's the barrier to desorption, if none lies in the way of adsorption", "eV": {"r²SCAN+rVV10": -0.91, "optB88-vdW": -1.03, "rev-vdW-DF2": -0.86, "RPBE": -0.02}, "agreement": "The slab's 3 methods with dispersion agree on the sign, and span 0.17 eV, or 19% of r²SCAN+rVV10's value."}, "relaxed_poses_above_the_lowest_in_r²SCAN+rVV10_eV": "0.00, 0.00, 0.01, 0.01, 0.11, 0.13. These are the relaxations' own energies, before any search for a lower magnetic state.", "held_by": "1 hydrogen bond between its N and the face's H", "shortest_distances_Å": {"its N to the face's H": 1.72}, "states": {"the surface alone": {"bonded_neighbours_Å": {"H86": "O85 0.96", "H94": "O93 0.96"}, "bader_charges_e": {"H86": 0.61, "H94": 0.61}, "work_function_eV": 3.53, "dipole_e_Å": 1.23}, "the free molecule": {"bonded_neighbours_Å": {"N113": "H120 1.01, H121 1.01, C114 1.39", "C117": "H124 1.08, C118 1.39, C116 1.39"}, "bader_charges_e": {"N113": -1.15, "C117": -0.02}, "homo_lumo_gap_eV": {"r²SCAN+rVV10": 4.29}}, "the bound molecule": {"bonded_neighbours_Å": {"H86": "O85 0.97", "H94": "O93 1.00", "N113": "H121 1.01, H120 1.01, C114 1.41", "C117": "H124 1.08, C118 1.39, C116 1.39"}, "bader_charges_e": {"H86": 0.61, "H94": 0.63, "N113": -1.13, "C117": -0.06, "sum over the atoms from the gas": 0.1}, "work_function_eV": 2.91, "dipole_e_Å": 1.55}}, "vibrations": {"method": "r²SCAN+rVV10, harmonic, with imaginary wavenumbers written as negative", "moving_atoms": "C6H8N", "zero_point_energy_less_the_reactants_eV": 0.04, "wavenumbers_per_cm": [3603, 3506, 3182, 3174, 3159, 3151, 3149, 2898, 1643, 1633, 1626, 1524, 1500, 1380, 1366, 1271, 1199, 1178, 1150, 1084, 1048, 1019, 1012, 1004, 986, 965, 897, 843, 825, 801, 739, 713, 632, 537, 509, 422, 412, 339, 270, 143, 87, 65, 31, 23, 17]}, "positions_Å": "O85 7.77 7.47 15.37; H86 7.85 7.46 16.34; O93 12.92 7.47 15.35; H94 12.76 7.47 16.34; N113 12.33 7.48 18.01; C114 10.94 7.47 18.21; C115 10.22 8.66 18.27; C116 8.84 8.64 18.39; C117 8.16 7.43 18.46; C118 8.87 6.24 18.40; C119 10.25 6.25 18.27; H120 12.80 6.66 18.37; H121 12.78 8.32 18.35; H122 10.76 9.60 18.17; H123 8.30 9.58 18.41; H124 7.08 7.42 18.57; H125 8.35 5.29 18.42; H126 10.81 5.33 18.18"}, "reactions": [{"sort": "condensation of its N–H with the face's O–H group", "equation": "OH* + aniline → NHPh* + H₂O", "reacting_bonds": {"where_the_path's_search_began": "in place of an OH bonded to three Ti", "bonds_to_form": ["H121–O88", "Ti78–N113"], "bonds_to_break": ["N113–H121"], "bonds_free_to_break_or_stay": ["Ti74–O88", "Ti75–O88", "Ti78–O88"]}, "outcome": "One saddle was found on the path.", "values": [{"quantity": "barrier, from the bound molecule to the highest saddle", "eV": {"r²SCAN+rVV10": 3.34, "optB88-vdW": 3.39, "rev-vdW-DF2": 3.34, "RPBE": 3.52}, "agreement": "The slab's 3 methods with dispersion span 0.05 eV, or 1% of r²SCAN+rVV10's value."}, {"quantity": "energy of the highest saddle, from the reactants apart", "eV": {"r²SCAN+rVV10": 2.43, "optB88-vdW": 2.36, "rev-vdW-DF2": 2.48, "RPBE": 3.49}, "agreement": "The slab's 3 methods with dispersion agree on the sign, and span 0.12 eV, or 5% of r²SCAN+rVV10's value. RPBE, without dispersion, has the same sign as r²SCAN+rVV10."}, {"quantity": "reaction energy with all the products on the surface, from the reactants apart", "eV": {"r²SCAN+rVV10": 0.59, "optB88-vdW": 0.51, "rev-vdW-DF2": 0.61, "RPBE": 1.49}, "agreement": "The slab's 3 methods with dispersion agree on the sign, and span 0.10 eV, or 17% of r²SCAN+rVV10's value. RPBE, without dispersion, has the same sign as r²SCAN+rVV10."}, {"quantity": "reaction energy with the by-product in the gas, from the reactants apart", "eV": {"r²SCAN+rVV10": 1.29, "optB88-vdW": 1.18, "rev-vdW-DF2": 1.25, "RPBE": 1.78}, "agreement": "The slab's 3 methods with dispersion agree on the sign, and span 0.11 eV, or 9% of r²SCAN+rVV10's value. RPBE, without dispersion, has the same sign as r²SCAN+rVV10."}, {"quantity": "desorption energy of the by-product, which includes the surface's relaxation afterwards, with no barrier searched for", "eV": {"r²SCAN+rVV10": 0.7, "optB88-vdW": 0.67, "rev-vdW-DF2": 0.64, "RPBE": 0.28}, "agreement": "The slab's 3 methods with dispersion agree on the sign, and span 0.06 eV, or 9% of r²SCAN+rVV10's value. RPBE, without dispersion, has the same sign as r²SCAN+rVV10."}], "notes": ["Where two minima follow each other on the path, the saddle between them wasn't located. They can differ in conformation or in bonding."], "states": [{"state": "the path's start", "is": "a minimum", "energy_eV": -0.9, "lengths_Å": {"H121–O88": 3.11, "Ti78–N113": 4.06, "N113–H121": 1.01, "Ti74–O88": 2.1, "Ti75–O88": 2.11, "Ti78–O88": 2.1}, "bonded_neighbours_Å": {"Ti74": "O87 1.97, O99 1.98, O88 2.10, N61 2.04, N71 2.11, N62 2.12", "Ti75": "O100 1.97, O95 1.97, O88 2.11, N68 2.05, N71 2.13, N63 2.13", "Ti78": "O92 1.97, O90 1.98, O88 2.10, N66 2.04, N63 2.11, N62 2.12", "O88": "H89 1.00, Ti78 2.10, Ti74 2.10, Ti75 2.11", "N113": "H120 1.01, H121 1.01, C114 1.41", "H121": "N113 1.01"}, "bader_charges_e": {"Ti74": 2.0, "Ti75": 2.0, "Ti78": 2.0, "O88": -1.34, "N113": -1.13, "H121": 0.4, "sum over the atoms from the gas": 0.1}, "work_function_eV": 2.89, "dipole_e_Å": 1.56}, {"state": "intermediate 1", "is": "a minimum", "energy_eV": -0.77, "lengths_Å": {"H121–O88": 3.13, "Ti78–N113": 3.77, "N113–H121": 1.01, "Ti74–O88": 2.13, "Ti75–O88": 2.13, "Ti78–O88": 2.14}}, {"state": "the saddle", "is": "a saddle", "energy_eV": 2.43, "lengths_Å": {"H121–O88": 0.99, "Ti78–N113": 2.15, "N113–H121": 1.69, "Ti74–O88": 3.56, "Ti75–O88": 2.35, "Ti78–O88": 3.79}, "angles_deg": {"N113–H121–O88": 130, "Ti74–O88–H121": 53, "Ti75–O88–H121": 106, "Ti78–O88–H121": 60, "H121–N113–Ti78": 125, "O88–Ti78–N113": 37}, "imaginary_wavenumber_per_cm": 113, "bonded_neighbours_Å": {"Ti74": "O87 1.95, O99 1.97, N61 2.10, N62 2.13, N71 2.15", "Ti75": "O100 1.96, O95 2.00, O88 2.35, N68 2.11, N71 2.18, N63 2.21", "Ti78": "O92 1.99, O90 1.99, N62 2.12, N113 2.15, N66 2.18, N63 2.18", "O88": "H89 0.96, H121 0.99, Ti75 2.35", "N113": "H120 1.02, C114 1.41, Ti78 2.15", "H121": "O88 0.99"}, "bader_charges_e": {"Ti74": 1.85, "Ti75": 1.84, "Ti78": 1.89, "O88": -1.22, "N113": -1.27, "H121": 0.61}, "work_function_eV": 3.95, "dipole_e_Å": 1.01}, {"state": "intermediate 2", "is": "a minimum", "energy_eV": 0.59, "lengths_Å": {"H121–O88": 0.96, "Ti78–N113": 2.32, "N113–H121": 4.02, "Ti74–O88": 5.86, "Ti75–O88": 3.96, "Ti78–O88": 6.24}, "other_bonds_since_the_reactants": "Ti74–N113, Ti75–N113 and Ti78–H120 formed"}, {"state": "the path's end", "is": "a minimum", "energy_eV": 0.59, "lengths_Å": {"H121–O88": 0.98, "Ti78–N113": 2.26, "N113–H121": 3.6, "Ti74–O88": 6.23, "Ti75–O88": 3.96, "Ti78–O88": 5.84}, "bonded_neighbours_Å": {"Ti74": "O87 1.96, O99 2.01, N61 2.03, N62 2.09, N71 2.15, N113 2.32, H120 2.12", "Ti75": "O100 1.98, O95 2.00, N68 2.04, N63 2.09, N71 2.14, N113 2.27", "Ti78": "O92 1.99, O90 2.00, N62 2.10, N63 2.10, N66 2.11, N113 2.26", "O88": "H89 0.96, H121 0.98", "N113": "H120 1.03, C114 1.43, Ti78 2.26, Ti75 2.27, Ti74 2.32", "H121": "O88 0.98"}, "bader_charges_e": {"Ti74": 1.93, "Ti75": 1.93, "Ti78": 1.95, "O88": -1.18, "N113": -1.38, "H121": 0.62}, "work_function_eV": 3.82, "dipole_e_Å": 1.08, "other_bonds_since_the_reactants": "Ti74–N113, Ti74–H120 and Ti75–N113 formed"}, {"state": "the surface after the step", "is": "a minimum", "lengths_Å": {"Ti78–N113": 2.26}, "bonded_neighbours_Å": {"Ti74": "O87 1.96, O99 2.00, N61 2.03, N62 2.09, N71 2.14, N113 2.38, H120 2.14", "Ti75": "O100 1.97, O95 2.00, N68 2.07, N63 2.10, N71 2.13, N113 2.22", "Ti78": "O92 1.99, O90 1.99, N62 2.10, N63 2.11, N66 2.11, N113 2.26", "N113": "H120 1.03, C114 1.45, Ti75 2.22, Ti78 2.26, Ti74 2.38"}, "bader_charges_e": {"Ti74": 1.92, "Ti75": 1.95, "Ti78": 1.95, "N113": -1.39}, "work_function_eV": 3.78, "dipole_e_Å": 1.1, "other_bonds_since_the_reactants": "Ti74–N113, Ti74–H120 and Ti75–N113 formed"}, {"state": "the leaving gas", "is": "a molecule of H₂O", "lengths_Å": {"H121–O88": 0.96}, "bonded_neighbours_Å": {"O88": "H89 0.96, H121 0.96", "H121": "O88 0.96"}, "bader_charges_e": {"O88": -1.13, "H121": 0.57}, "homo_lumo_gap_eV": {"r²SCAN+rVV10": 7.22}}], "vibrations_at_its_top": {"method": "r²SCAN+rVV10, harmonic, with imaginary wavenumbers written as negative", "moving_atoms": "C6H8NO3", "zero_point_energy_less_the_reactants_eV": 0.03, "wavenumbers_per_cm": [3753, 3394, 3201, 3179, 3158, 3151, 3139, 3132, 1624, 1608, 1548, 1514, 1486, 1395, 1364, 1263, 1234, 1195, 1175, 1097, 1049, 1014, 995, 980, 954, 909, 851, 846, 804, 776, 715, 656, 632, 586, 576, 547, 512, 495, 468, 447, 446, 424, 411, 411, 341, 290, 212, 168, 149, 123, 84, 41, 29, -116]}, "positions_Å": {"the saddle": "N61 1.71 0.02 13.07; N62 1.70 3.00 13.10; N63 -0.85 4.44 13.12; N66 1.72 5.96 13.06; N68 -3.43 2.98 13.08; N71 -0.87 1.52 13.10; Ti74 0.89 1.48 14.34; Ti75 -1.82 2.95 14.43; Ti78 0.91 4.45 14.41; O87 2.63 1.47 15.23; O88 -1.48 2.66 16.74; H89 -1.91 1.80 16.82; O90 0.00 6.01 15.26; O92 2.74 4.52 15.17; O95 -2.71 1.34 15.21; O99 -0.01 0.01 15.28; O100 -2.63 4.53 15.26; N113 0.78 3.53 16.34; C114 1.71 3.85 17.35; C115 1.68 5.12 17.96; C116 2.62 5.48 18.92; C117 3.61 4.58 19.31; C118 3.61 3.31 18.75; C119 2.67 2.94 17.79; H120 -0.02 4.14 16.53; H121 -0.50 2.55 16.86; H122 0.91 5.83 17.65; H123 2.57 6.46 19.37; H124 4.34 4.86 20.05; H125 4.35 2.58 19.08; H126 2.68 1.94 17.37", "the surface after the step": "N61 1.73 -0.01 13.07; N62 1.72 2.98 13.06; N63 -0.86 4.47 13.07; N66 1.72 5.97 13.07; N68 -3.47 2.99 13.06; N71 -0.85 1.51 13.07; Ti74 0.94 1.45 14.25; Ti75 -1.79 3.01 14.26; Ti78 0.87 4.46 14.28; O87 2.62 1.48 15.27; O90 0.00 5.97 15.25; O92 2.61 4.48 15.25; O95 -2.59 1.48 15.26; O99 -0.01 0.01 15.27; O100 -2.61 4.50 15.26; N113 -0.10 3.00 15.70; C114 -0.24 3.49 17.06; C115 0.71 4.32 17.66; C116 0.52 4.77 18.96; C117 -0.60 4.38 19.69; C118 -1.53 3.53 19.11; C119 -1.35 3.08 17.81; H120 -0.35 2.01 15.86; H122 1.59 4.61 17.11; H123 1.26 5.42 19.41; H124 -0.74 4.74 20.71; H125 -2.40 3.21 19.67; H126 -2.08 2.43 17.34"}}], "rates": {"about": "Rates are by transition-state theory, from each named method's energies on r²SCAN+rVV10's structures, with a value for each temperature. The spread is the range of the methods' logarithms. rev-vdW-DF2 and optB88-vdW are close kin, so their agreement shows little. Gases are ideal, with their translation, rigid rotation, symmetry number and spin. Calculated vibrations are r²SCAN+rVV10's harmonic ones, of the whole molecule and of the surface's light atoms that it engages. A small imaginary one counts as real, and any under 50 cm⁻¹ is raised to that. Every site is taken to cover 0.2 nm², to match the calculated one, to ignore its neighbours and to trap each molecule that strikes it while it's empty. Desorption follows from that by detailed balance. “At once” marks a constant over kT/h, about 10¹³ s⁻¹, where this theory fails and no spread is given. A reaction's rate is how fast an unreacted site is converted for good, if that were its only reaction. A product can fall back until its by-product leaves, or until a further step uses it up, which is assumed to take a second. Only the time that a site spends unreacted is counted, so a rate can exceed that step's. The rate includes the wait for a molecule, so it can't exceed the collisions, and methods that all reach that limit may still differ on the barrier. Tunnelling, other conformers and a weakly bound molecule's free gliding are left out, so the spread isn't the whole error. These are single steps on an ideal face, and not rates of growth.", "celsius": [150, 250, 350, 450], "gas_pressure_Pa": 10, "log10_collisions_with_a_site_per_second": [4.4, 4.4, 4.3, 4.3], "the_whole_molecule": {"vibrations": "calculated", "entropy_of_adsorption_J_per_mol_K_at_250_C_and_1_bar": -174, "desorption": {"log10_prefactor_per_second_at_250_C": 17.3, "arrhenius_activation_energy_eV_at_250_C": {"r²SCAN+rVV10": 0.81, "rev-vdW-DF2": 0.76, "optB88-vdW": 0.93}, "log10_rate_constant_per_second": {"r²SCAN+rVV10": [7.6, 9.5, 10.7, 11.6], "rev-vdW-DF2": [8.2, 9.9, 11.1, 11.9], "optB88-vdW": [6.1, 8.3, 9.7, 10.7], "spread": [2.1, 1.6, 1.4, 1.2]}}, "log10_share_of_sites_taken_if_it_did_not_react": {"r²SCAN+rVV10": [-3.2, -5.1, -6.4, -7.3], "rev-vdW-DF2": [-3.8, -5.6, -6.8, -7.6], "optB88-vdW": [-1.7, -3.9, -5.4, -6.4], "spread": [2.1, 1.7, 1.4, 1.2]}}, "reactions": [{"equation": "OH* + aniline → NHPh* + H₂O", "vibrations": "calculated", "over_its_transition_state_from_the_bound_molecule": {"log10_prefactor_per_second_at_250_C": 12.2, "arrhenius_activation_energy_eV_at_250_C": {"r²SCAN+rVV10": 3.34, "rev-vdW-DF2": 3.34, "optB88-vdW": 3.39}, "log10_rate_constant_per_second": {"r²SCAN+rVV10": [-27.6, -20.0, -14.8, -11.1], "rev-vdW-DF2": [-27.5, -19.9, -14.8, -11.1], "optB88-vdW": [-28.2, -20.4, -15.2, -11.4], "spread": [0.7, 0.5, 0.4, 0.3]}}, "log10_reverse_rate_constant_per_second": {"r²SCAN+rVV10": [-10.4, -6.2, -3.3, -1.2], "rev-vdW-DF2": [-10.7, -6.4, -3.5, -1.4], "optB88-vdW": [-10.4, -6.2, -3.3, -1.2], "spread": [0.3, 0.2, 0.2, 0.2]}, "desorption_of_its_by_product": {"log10_prefactor_per_second_at_250_C": 15.8, "arrhenius_activation_energy_eV_at_250_C": {"r²SCAN+rVV10": 0.6, "rev-vdW-DF2": 0.54, "optB88-vdW": 0.57}, "log10_rate_constant_per_second": {"r²SCAN+rVV10": [8.7, 10.1, 11.0, 11.6], "rev-vdW-DF2": [9.4, 10.6, 11.5, 12.0], "optB88-vdW": [9.0, 10.3, 11.2, 11.8], "spread": [0.7, 0.5, 0.5, 0.4]}}, "log10_chance_that_a_colliding_molecule_reacts_before_it_leaves": {"r²SCAN+rVV10": [-35.2, -29.4, -25.5, -22.7], "rev-vdW-DF2": [-35.7, -29.9, -25.9, -23.0], "optB88-vdW": [-34.3, -28.7, -24.9, -22.1], "spread": [1.4, 1.2, 1.0, 0.9]}, "log10_rate_per_site_per_second": {"r²SCAN+rVV10": [-30.8, -25.1, -21.2, -18.4], "rev-vdW-DF2": [-31.3, -25.5, -21.6, -18.7], "optB88-vdW": [-29.9, -24.3, -20.6, -17.8], "spread": [1.4, 1.2, 1.0, 0.9]}}]}, "run_times": ["placing of the adsorbate's starts, by geometry alone: 3 s on 4 vCPUs (AMD EPYC).", "relaxations with a learned potential, and not DFT, 2 runs (126 atoms): 5 to 41 s each on one shared H100.", "anneals by molecular dynamics, and relaxations with a learned potential, and not DFT, 2 runs (123 to 126 atoms): 18 to 36 s each on one shared H100.", "search for poses with the learned potential PET-MAD-S 1.6.0 and D3 (126 atoms): 1,530 s on 16 vCPUs (AMD EPYC).", "r²SCAN+rVV10 relaxation, with the learned potential PET-MAD choosing the steps, 11 runs (112 to 126 atoms): 141 to 629 s each on 16 vCPUs (AMD EPYC, Intel Xeon).", "r²SCAN+rVV10 single point, with a search for lower electronic states, 11 runs (112 to 126 atoms): 507 to 1,225 s each on 16 vCPUs (AMD EPYC).", "r²SCAN+rVV10 relaxation of a molecule in the DFT code, with the learned potential PET-MAD choosing the steps, 2 runs (3 to 14 atoms): 25 s each on 8 vCPUs (AMD EPYC).", "r²SCAN+rVV10 single point of a molecule in the DFT code, with a search for lower electronic states, 2 runs (3 to 14 atoms): 33 to 39 s each on 8 vCPUs (AMD EPYC).", "search for the step's paths with the learned potential PET-MAD and D3(BJ) (126 atoms): 3,865 s on 16 vCPUs (AMD EPYC).", "r²SCAN+rVV10 search for saddles and their ends in the DFT code, with the learned potential PET-MAD choosing the steps (126 atoms): 21,887 s on 16 vCPUs (AMD EPYC).", "rev-vdW-DF2 single point of a molecule in the DFT code, with a search for lower electronic states, 2 runs (3 to 14 atoms): 19 to 20 s each on 8 vCPUs (AMD EPYC).", "optB88-vdW single point of a molecule in the DFT code, with a search for lower electronic states, 2 runs (3 to 14 atoms): 16 to 19 s each on 8 vCPUs (AMD EPYC).", "RPBE single point of a molecule in the DFT code, with a search for lower electronic states, 2 runs (3 to 14 atoms): 12 to 17 s each on 8 vCPUs (AMD EPYC).", "rev-vdW-DF2 single point, with a search for lower electronic states, 2 runs (112 to 126 atoms): 263 to 518 s each on 16 vCPUs (AMD EPYC).", "optB88-vdW single point, with a search for lower electronic states, 2 runs (112 to 126 atoms): 258 to 426 s each on 16 vCPUs (AMD EPYC).", "RPBE single point, with a search for lower electronic states, 2 runs (112 to 126 atoms): 255 to 444 s each on 16 vCPUs (AMD EPYC).", "rev-vdW-DF2 single points on 4 structures in the DFT code, with a search for lower electronic states (126 atoms): 2,064 s on 16 vCPUs (AMD EPYC).", "optB88-vdW single points on 4 structures in the DFT code, with a search for lower electronic states (126 atoms): 1,992 s on 16 vCPUs (AMD EPYC).", "RPBE single points on 4 structures in the DFT code, with a search for lower electronic states (126 atoms): 2,461 s on 16 vCPUs (AMD EPYC).", "r²SCAN+rVV10 force constants by finite differences in the DFT code, 12 runs (112 to 126 atoms): 401 to 3,967 s each on 16 vCPUs (AMD EPYC, Intel Xeon).", "r²SCAN+rVV10 force constants by finite differences in the DFT code, 2 runs (3 to 14 atoms): 74 to 373 s each on 8 vCPUs (AMD EPYC)."]}